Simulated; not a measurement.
{"material": "GaN with B on 4.17% of the cation sites, as a (0001) film at -1% biaxial strain", "wanted": "its permittivity, stiffness and piezoelectric constants", "series": ["GaN with 2 B on cation sites, in a cell of 48 formula units, as a film: the strain changes", "GaN with n B on cation sites, in a cell of 48 formula units, as a film at -1% strain: the number n changes"], "method": "Plane-wave PAW DFT in our DFT code, at 0 K, in a neutral periodic cell of 48 formula units, Ga46B2N48, with a smooth cutoff centred at 570 eV (510 in HSE06). Structures were searched with the learned potential PET-MAD, and relaxed on the forces of r²SCAN+rVV10. The cations are in one fixed quasi-random arrangement. The film is a bulk cell with no surfaces, whose plane is held at this strain from the same composition's stress-free wurtzite phase (positive is tensile). Its height is free. Values in r²SCAN, PBEsol and LDA are each relaxed again in that functional, on its own lattice. Gaps are between the last filled and the first empty level on four k-points that include Γ, after a search for lower electronic states, and HSE06's are on the r²SCAN+rVV10 structures. Optical permittivities and Born charges are by perturbation theory, on k-points that our DFT code refines. The ions' harmonic response, the stiffness and the Berry phases are by finite differences on a shifted 2×2×2 k-mesh.", "definitions": "Permittivities are relative and at fixed strain, stiffnesses are at fixed field, and piezoelectric constants are the proper ones. All are those of one domain, with no part from moving walls, hopping defects or a change of phase. Axis 3 is c, from a cation to the anion that it bonds along c, and the tensors are averaged about it. d33f = e33/C33 and e31f = e31 − e33·C13/C33 are a clamped film's, kt² = e33²/(e33² + ε₀·ε33·C33), and the sound speed is the longitudinal one at open circuit. Stiffnesses are the slopes of the stress in the strained state, and C13 is that of σ3. The effective polar frequency is that at which one vibration with all the Born charges' strength would give the ions' part of the permittivity. The shifts are means along axis 3, for a field or a strain along it, and linearity is tested only there. Coordinations are Hoppe's effective ones.", "known_errors": ["Mean errors of r²SCAN+rVV10 against measurements at room temperature, with marks that were set beforehand: undoped wurtzites' stiffness, 5% on 15 values (mark 10%); undoped wurtzites' piezoelectric constants, 17% on 6 values (mark 20%); undoped wurtzites' static permittivity, 8% on 5 values (mark 15%); d33 in wurtzite alloys other than AlScN, 57% on 4 values (mark 30%), which misses; their gain in d33, 37% on 6 changes with doping (mark 50%); wurtzites' optical permittivity, 12% on 11 values (mark 10%) and 37% on 5 changes with doping (mark 50%), which misses.", "For GaN alone, the sizes were off by these amounts: static permittivity +0 to +1% (2 values); stiffness −2 to +5% (5 values); optical permittivity +1% (1 value).", "Most alloys' measured values are films' or resonators', and laboratories differ by up to about half, so that error may not all be the method's. Strained films, GaN's piezoelectric constants and hosts other than AlN, GaN and ZnO weren't checked against measurements.", "Against denser k-meshes, in three alloys, the semilocal permittivities, stiffnesses and e33 moved by 0.2% at most, and the shears' e by under 2%.", "In 8 polar cells VASP, along our DFT code's patterns of shifts, differed on average by 12.6% in the ions' part of ε33, 1.2% in e33 and 0.3% in C33.", "In 12 nitride alloys, the standard deviation between two or three quasi-random arrangements was 0 to 8% in e33, 1 to 12% in d33f and 0 to 5% in ε33."], "phases": {"wurtzite": {"static_permittivity_33": {"r²SCAN+rVV10": 10.54, "r²SCAN": 10.64, "PBEsol": 11.13, "LDA": 10.65}, "static_permittivity_11": {"r²SCAN+rVV10": 9.38, "r²SCAN": 9.44, "PBEsol": 9.9, "LDA": 9.52}, "optical_permittivity_33": {"r²SCAN+rVV10": 5.55, "r²SCAN": 5.55, "PBEsol": 6.02, "LDA": 5.83}, "optical_permittivity_11": {"r²SCAN+rVV10": 5.3, "r²SCAN": 5.29, "PBEsol": 5.74, "LDA": 5.56}, "e33_C_per_m2": {"r²SCAN+rVV10": 0.62, "r²SCAN": 0.55, "PBEsol": 0.6, "LDA": 0.66}, "e31_C_per_m2": {"r²SCAN+rVV10": -0.52, "r²SCAN": -0.49, "PBEsol": -0.51, "LDA": -0.55}, "e15_C_per_m2": {"r²SCAN+rVV10": -0.34, "r²SCAN": -0.31, "PBEsol": -0.33, "LDA": -0.36}, "d33f_pm_per_V": {"r²SCAN+rVV10": 1.42, "r²SCAN": 1.29, "PBEsol": 1.45, "LDA": 1.5}, "e31f_C_per_m2": {"r²SCAN+rVV10": -0.67, "r²SCAN": -0.62, "PBEsol": -0.66, "LDA": -0.71}, "thickness_coupling_kt2_percent": {"r²SCAN+rVV10": 0.9, "r²SCAN": 0.7, "PBEsol": 0.9, "LDA": 1.0}, "C33_GPa": {"r²SCAN+rVV10": 435, "r²SCAN": 429, "PBEsol": 413, "LDA": 442}, "C11_GPa": {"r²SCAN+rVV10": 392, "r²SCAN": 389, "PBEsol": 371, "LDA": 394}, "C12_GPa": {"r²SCAN+rVV10": 154, "r²SCAN": 149, "PBEsol": 145, "LDA": 156}, "C13_GPa": {"r²SCAN+rVV10": 105, "r²SCAN": 101, "PBEsol": 99, "LDA": 107}, "C44_GPa": {"r²SCAN+rVV10": 99, "r²SCAN": 99, "PBEsol": 93, "LDA": 98}, "sound_speed_along_c_km_per_s": {"r²SCAN+rVV10": 8.41, "r²SCAN": 8.37, "PBEsol": 8.21, "LDA": 8.39}, "gap_eV": {"r²SCAN+rVV10": 2.51, "r²SCAN": 2.51, "PBEsol": 2.03, "LDA": 2.27, "HSE06": 3.42}, "lattice_constants_A": {"r²SCAN+rVV10": [3.119, 5.159], "r²SCAN": [3.126, 5.168], "PBEsol": [3.124, 5.169], "LDA": [3.095, 5.125]}, "what_explains_them_in_r²SCAN+rVV10": {"c_over_a": 1.654, "mean_u": 0.3741, "least_and_most_buckling_of_a_column_A": [0.62, 0.79], "volume_per_cation_site_A3": 21.73, "density_g_per_cm3": 6.21, "by_element": {"Ga": {"coordination": 4.0, "bond_A": 1.931, "bader_charge_e": 1.67, "born_charge_11_33_e": [2.61, 2.76], "shift_against_N_pm_per_MV_per_cm": 0.22, "shift_against_N_pm_per_percent_of_strain": 0.79}, "B": {"coordination": 4.0, "bond_A": 1.647, "bader_charge_e": 2.22, "born_charge_11_33_e": [2.38, 2.44], "shift_against_N_pm_per_MV_per_cm": 0.21, "shift_against_N_pm_per_percent_of_strain": -0.35}, "N": {"coordination": 3.8, "bond_A": 1.906, "bader_charge_e": -1.69, "born_charge_11_33_e": [-2.6, -2.75]}}, "mean_stress_in_the_plane_GPa": -4.8, "effective_polar_frequency_11_33_per_cm": [578, 550], "ions'_part_of_the_permittivity_33": {"linear": 4.99, "between fields of ±1 MV/cm": 4.99}, "with_the_ions_clamped": {"e33_C_per_m2": -0.9, "C33_GPa": 497}, "ions'_part_of_e33_C_per_m2": {"linear": 1.52, "between strains of ±0.5%": 1.52}}}}, "changes": {"from": "GaN with B on 4.17% of the cation sites, as a (0001) film at 0% biaxial strain", "the wurtzite phase's static permittivity along c": {"r²SCAN+rVV10": -0.1, "r²SCAN": -0.09, "PBEsol": -0.12, "LDA": -0.11, "methods_agree_on_the_sign": "yes"}, "the wurtzite phase's e33, in C/m²": {"r²SCAN+rVV10": -0.12, "r²SCAN": -0.12, "PBEsol": -0.11, "LDA": -0.12, "methods_agree_on_the_sign": "yes"}, "the wurtzite phase's d33 with its plane clamped, in pm/V": {"r²SCAN+rVV10": -0.36, "r²SCAN": -0.36, "PBEsol": -0.36, "LDA": -0.35, "methods_agree_on_the_sign": "yes"}, "the wurtzite phase's thickness coupling kt², in %": {"r²SCAN+rVV10": -0.5, "r²SCAN": -0.5, "PBEsol": -0.4, "LDA": -0.5, "methods_agree_on_the_sign": "yes"}, "the wurtzite phase's C33, in GPa": {"r²SCAN+rVV10": 21, "r²SCAN": 20, "PBEsol": 21, "LDA": 22, "methods_agree_on_the_sign": "yes"}}, "r²SCAN+rVV10_structure_of_the_wurtzite_phase": {"cell_A": [[9.358, 0.0, 0.0], [0.0, 10.805, 0.0], [0.0, 0.0, 10.317]], "fractional_positions": {"Ga": "0.0005 0.9983 0.0004; 0.1684 0.2477 0.0004; 0.9972 0.1661 0.2497; 0.1674 0.4143 0.2508; 0.0043 0.0002 0.5001; 0.1694 0.2422 0.5002; 0.9992 0.1665 0.7512; 0.1669 0.4153 0.7504; 0.0006 0.5002 0.0004; 0.1671 0.7523 0.0001; 0.9959 0.6669 0.2505; 0.1710 0.9189 0.2559; 0.0030 0.5006 0.5007; 0.1720 0.7554 0.5005; 0.9993 0.6680 0.7503; 0.1702 0.9189 0.7429; 0.3344 0.9989 0.9983; 0.4990 0.2498 0.0003; 0.3360 0.1610 0.2552; 0.5018 0.4223 0.2508; 0.4975 0.2440 0.5004; 0.3339 0.1626 0.7434; 0.5015 0.4171 0.7502; 0.3333 0.5000 0.0000; 0.5039 0.7497 0.0051; 0.3385 0.6660 0.2497; 0.5007 0.9137 0.2556; 0.3332 0.4989 0.5013; 0.4983 0.7535 0.4931; 0.3350 0.6673 0.7507; 0.4969 0.9166 0.7422; 0.6651 0.9990 0.9995; 0.8325 0.2517 0.0006; 0.6666 0.1677 0.2502; 0.8304 0.4246 0.2510; 0.6613 0.0009 0.5006; 0.8332 0.2519 0.5005; 0.6669 0.1667 0.7509; 0.8317 0.4189 0.7499; 0.6660 0.5050 0.0061; 0.8289 0.7475 0.0059; 0.8281 0.9111 0.2507; 0.6640 0.5040 0.4933; 0.8300 0.7481 0.4935; 0.6661 0.6672 0.7483; 0.8329 0.9146 0.7500", "B": "0.3339 0.9998 0.4987; 0.6655 0.6679 0.2499", "N": "0.9984 0.9955 0.1895; 0.1690 0.2456 0.1891; 0.9985 0.1664 0.4365; 0.1686 0.4114 0.4383; 0.9989 0.9998 0.6872; 0.1663 0.2486 0.6871; 0.9991 0.1663 0.9390; 0.1668 0.4153 0.9379; 0.0016 0.5001 0.1876; 0.1672 0.7519 0.1892; 0.0040 0.6698 0.4375; 0.1900 0.9288 0.4461; 0.0007 0.5005 0.6882; 0.1675 0.7499 0.6876; 0.9988 0.6683 0.9395; 0.1680 0.9181 0.9320; 0.3370 0.9963 0.1841; 0.4993 0.2528 0.1890; 0.3341 0.1420 0.4457; 0.4979 0.4125 0.4374; 0.3340 0.9996 0.6604; 0.5005 0.2501 0.6873; 0.3343 0.1647 0.9325; 0.5022 0.4176 0.9391; 0.3324 0.4999 0.1867; 0.5227 0.7405 0.1971; 0.3329 0.6652 0.4363; 0.4775 0.9283 0.4452; 0.3335 0.4999 0.6887; 0.5009 0.7491 0.6812; 0.3352 0.6681 0.9396; 0.4992 0.9148 0.9326; 0.6647 0.9999 0.1881; 0.8313 0.2554 0.1880; 0.6675 0.1670 0.4370; 0.8338 0.4197 0.4377; 0.6670 0.0000 0.6875; 0.8332 0.2514 0.6882; 0.6666 0.1664 0.9382; 0.8309 0.4192 0.9388; 0.6654 0.5249 0.1970; 0.8099 0.7377 0.1966; 0.6634 0.6698 0.4114; 0.8325 0.9173 0.4378; 0.6659 0.5019 0.6820; 0.8321 0.7489 0.6823; 0.6659 0.6672 0.9341; 0.8329 0.9141 0.9392"}}, "run_times": ["one phase's search with PET-MAD, and its r²SCAN+rVV10 relaxations in our DFT code (96 atoms): 129 s on 4 vCPUs (AMD EPYC).", "one phase's search with PET-MAD, and its r²SCAN+rVV10 relaxations in our DFT code (96 atoms): 105 s on 8 vCPUs (AMD EPYC).", "one phase's r²SCAN+rVV10 relaxations in our DFT code as a clamped film, with starts and steps from PET-MAD (96 atoms): 74 s on 8 vCPUs (AMD EPYC).", "r²SCAN+rVV10 relaxations and responses to fields and strains, for 1 phase, in our DFT code (96 atoms): 110 s on one H200.", "the phases relaxed again in r²SCAN, in our DFT code, with steps from PET-MAD (96 atoms): 84 s on 8 vCPUs (AMD EPYC).", "r²SCAN relaxations and responses to fields and strains, for 1 phase, in our DFT code (96 atoms): 64 s on one H200.", "the phases relaxed again in PBEsol, in our DFT code, with steps from PET-MAD (96 atoms): 73 s on 8 vCPUs (AMD EPYC).", "PBEsol relaxations and responses to fields and strains, for 1 phase, in our DFT code (96 atoms): 68 s on one H200.", "the phases relaxed again in LDA, in our DFT code, with steps from PET-MAD (96 atoms): 93 s on 8 vCPUs (AMD EPYC).", "LDA relaxations and responses to fields and strains, for 1 phase, in our DFT code (96 atoms): 51 s on one H200.", "HSE06 single points in our DFT code, with a search for lower electronic states (96 atoms): 11 s on one H200."]}